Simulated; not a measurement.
{"material": "amorphous DyTaO₄ on 4H-SiC", "family": "amorphous insulators on GaN and silicon carbide", "design": {"channel": "4H-SiC", "host": "Dy", "guest": "Ta", "share": 0.5, "nitrogen": 0}, "what": "one periodic stack of amorphous DyTaO₄ and 4H-SiC(0001), with two interfaces", "formula": "Dy15Ta15C120H24O72Si120", "method": "Quenched from the melt with the learned potential PET-MAD, and partly relaxed in r²SCAN (our DFT code) with the channel's inner planes held. The barriers use this stack's line-up, HSE06 edges for the channel, and dielectric-dependent PBE0 edges for the vibrating glass. The channel is two mirrored halves, whose backs are capped with hydrogen and face each other across a gap.", "check_against_measurements": {"summary": "Barriers for holes were compared with 18 photoemission values from three groups, mostly of simple oxides on GaN. A change of insulator within one group's values was 0.63 eV off, against 1.03 eV for predicting no change, but among the metal oxides alone it was hardly better than predicting no change. Barriers for electrons failed the same check (1.6 eV off, no better than no change), and oxynitrides, the interface's own dipole and the other properties are unchecked.", "properties": {"barrier for holes": {"bar": "missed, with an error in a change of 0.63 eV, where 0.5 was allowed and predicting no change gives 1.03", "least_change_taken_as_resolved": "0.65 eV"}}, "failed": {"barrier for electrons": "an error in a change of 1.63 eV, against a bar of 0.50 and 1.60 for predicting no change"}}, "known_limit": "Against 12 measured cases on GaN and SiC, ten of this method's conduction edges were within about 0.8 eV, as often high as low. MgO's was about 3 eV too low, and that of an oxide of Al and Ti 1.5 eV too high. So a change in the barrier for electrons between insulators was no better than predicting none. Where our DFT code holds a lanthanide's 4f shell in the core, it uses pslibrary's PAW files with an added f projector. That projector was set by agreement with VASP, so a repeat in VASP isn't wholly independent.", "caveats": ["The learned potential treated Dy as Y. DFT has Dy with its 4f shell in the core, so the edges leave out any 4f levels.", "By our own rule, a cell is partly crystallised if its cations' strongest Bragg peak is over half a perfect crystal's. Glassy ones have 0.15 to 0.4 of it, and some lie between.", "The hybrid's gaps of these glasses can miss those of real films by about 2 eV either way. Silica's is 9.9 eV against a measured 8.9 (Afanas'ev and Stesmans, 2000), and MgO's barriers on GaN are 2.3 eV for holes and 0.1 for electrons, against a measured 1.2 and 2.8 (Supardan and colleagues, 2019)."], "quench_ps": 13.8, "partly_crystallised": false, "strongest_bragg_peak_of_the_cations": 0.283, "barriers_ev": {"electrons": 0.287, "holes": 2.413}, "r2scan_gap_at_one_k_point_ev": 2.65, "largest_force_left_ev_angstrom": 0.329, "structure_from_learned_potential": {"lattice_angstrom": [[9.228, 5.328, 0.0], [-9.228, 5.328, 0.0], [0.0, 0.0, 43.962]], "sites_fractional": [["Si", 0.0002, 0.5036, 0.6223], ["Si", 0.1622, 0.8398, 0.625], ["Si", 0.9942, 0.0037, 0.6228], ["Si", 0.1648, 0.3341, 0.6229], ["Si", 0.3316, 0.672, 0.6223], ["Si", 0.332, 0.1732, 0.623], ["Si", 0.4955, 0.5038, 0.6238], ["Si", 0.6605, 0.8322, 0.6248], ["Si", 0.4995, 0.0036, 0.6248], ["Si", 0.667, 0.3378, 0.6241], ["Si", 0.8337, 0.6693, 0.6239], ["Si", 0.8335, 0.1724, 0.6236], ["C", 0.165, 0.6731, 0.6095], ["C", 0.3318, 0.0038, 0.6101], ["C", 0.1637, 0.1683, 0.6085], ["C", 0.3301, 0.5028, 0.609], ["C", 0.4987, 0.8365, 0.609], ["C", 0.5, 0.3388, 0.6093], ["C", 0.6653, 0.6681, 0.6102], ["C", 0.8268, 0.0016, 0.6095], ["C", 0.6663, 0.1703, 0.6099], ["C", 0.8336, 0.5034, 0.6092], ["C", 0.9971, 0.837, 0.6093], ["C", 0.9997, 0.336, 0.6086], ["Si", 0.1665, 0.6682, 0.5663], ["Si", 0.3329, 0.0004, 0.5668], ["Si", 0.1661, 0.1668, 0.5659], ["Si", 0.3328, 0.5002, 0.5661], ["Si", 0.5002, 0.8342, 0.5663], ["Si", 0.5002, 0.3344, 0.5664], ["Si", 0.6665, 0.6668, 0.5667], ["Si", 0.8316, 0.0001, 0.5664], ["Si", 0.6665, 0.167, 0.5666], ["Si", 0.8332, 0.5005, 0.5662], ["Si", 0.9997, 0.8339, 0.5663], ["Si", 0.9998, 0.3334, 0.5659], ["C", 0.1667, 0.5, 0.5519], ["C", 0.3333, 0.8333, 0.5519], ["C", 0.1667, 1.0, 0.5519], ["C", 0.3333, 0.3333, 0.5519], ["C", 0.5, 0.6667, 0.5519], ["C", 0.5, 0.1667, 0.5519], ["C", 0.6667, 0.5, 0.5519], ["C", 0.8333, 0.8333, 0.5519], ["C", 0.6667, 1.0, 0.5519], ["C", 0.8333, 0.3333, 0.5519], ["C", 0.0, 0.6667, 0.5519], ["C", 0.0, 0.1667, 0.5519], ["Si", 0.1667, 0.5, 0.5088], ["Si", 0.3333, 0.8333, 0.5088], ["Si", 0.1667, 1.0, 0.5088], ["Si", 0.3333, 0.3333, 0.5088], ["Si", 0.5, 0.6667, 0.5088], ["Si", 0.5, 0.1667, 0.5088], ["Si", 0.6667, 0.5, 0.5088], ["Si", 0.8333, 0.8333, 0.5088], ["Si", 0.6667, 1.0, 0.5088], ["Si", 0.8333, 0.3333, 0.5088], ["Si", 0.0, 0.6667, 0.5088], ["Si", 0.0, 0.1667, 0.5088], ["C", 0.1667, 0.6667, 0.4945], ["C", 0.3333, 0.0, 0.4945], ["C", 0.1667, 0.1667, 0.4945], ["C", 0.3333, 0.5, 0.4945], ["C", 0.5, 0.8333, 0.4945], ["C", 0.5, 0.3333, 0.4945], ["C", 0.6667, 0.6667, 0.4945], ["C", 0.8333, 0.0, 0.4945], ["C", 0.6667, 0.1667, 0.4945], ["C", 0.8333, 0.5, 0.4945], ["C", 0.0, 0.8333, 0.4945], ["C", 0.0, 0.3333, 0.4945], ["Si", 0.1667, 0.6667, 0.4515], ["Si", 0.3333, 0.0, 0.4515], ["Si", 0.1667, 0.1667, 0.4515], ["Si", 0.3333, 0.5, 0.4515], ["Si", 0.5, 0.8333, 0.4515], ["Si", 0.5, 0.3333, 0.4515], ["Si", 0.6667, 0.6667, 0.4515], ["Si", 0.8333, 0.0, 0.4515], ["Si", 0.6667, 0.1667, 0.4515], ["Si", 0.8333, 0.5, 0.4515], ["Si", 0.0, 0.8333, 0.4515], ["Si", 0.0, 0.3333, 0.4515], ["C", 1.0, 0.5, 0.4374], ["C", 0.1667, 0.8333, 0.4374], ["C", 0.0, 0.0, 0.4374], ["C", 0.1667, 0.3333, 0.4374], ["C", 0.3333, 0.6667, 0.4374], ["C", 0.3333, 0.1667, 0.4374], ["C", 0.5, 0.5, 0.4374], ["C", 0.6667, 0.8333, 0.4374], ["C", 0.5, 1.0, 0.4374], ["C", 0.6667, 0.3333, 0.4374], ["C", 0.8333, 0.6667, 0.4374], ["C", 0.8333, 0.1667, 0.4374], ["Si", 1.0, 0.5, 0.3943], ["Si", 0.1667, 0.8333, 0.3943], ["Si", 0.0, 0.0, 0.3943], ["Si", 0.1667, 0.3333, 0.3943], ["Si", 0.3333, 0.6667, 0.3943], ["Si", 0.3333, 0.1667, 0.3943], ["Si", 0.5, 0.5, 0.3943], ["Si", 0.6667, 0.8333, 0.3943], ["Si", 0.5, 1.0, 0.3943], ["Si", 0.6667, 0.3333, 0.3943], ["Si", 0.8333, 0.6667, 0.3943], ["Si", 0.8333, 0.1667, 0.3943], ["C", 0.1667, 0.6667, 0.3799], ["C", 0.3333, 0.0, 0.3799], ["C", 0.1667, 0.1667, 0.3799], ["C", 0.3333, 0.5, 0.3799], ["C", 0.5, 0.8333, 0.3799], ["C", 0.5, 0.3333, 0.3799], ["C", 0.6667, 0.6667, 0.3799], ["C", 0.8333, 0.0, 0.3799], ["C", 0.6667, 0.1667, 0.3799], ["C", 0.8333, 0.5, 0.3799], ["C", 0.0, 0.8333, 0.3799], ["C", 0.0, 0.3333, 0.3799], ["H", 0.1667, 0.6667, 0.3556], ["H", 0.3333, 0.0, 0.3556], ["H", 0.1667, 0.1667, 0.3556], ["H", 0.3333, 0.5, 0.3556], ["H", 0.5, 0.8333, 0.3556], ["H", 0.5, 0.3333, 0.3556], ["H", 0.6667, 0.6667, 0.3556], ["H", 0.8333, 0.0, 0.3556], ["H", 0.6667, 0.1667, 0.3556], ["H", 0.8333, 0.5, 0.3556], ["H", 0.0, 0.8333, 0.3556], ["H", 0.0, 0.3333, 0.3556], ["Si", 0.0047, 0.5035, 0.0004], ["Si", 0.1658, 0.8376, 0.9987], ["Si", 0.001, 0.0073, 0.9975], ["Si", 0.1703, 0.3409, 0.9997], ["Si", 0.336, 0.6724, 0.0012], ["Si", 0.3395, 0.1692, 0.9992], ["Si", 0.5025, 0.5017, 0.9986], ["Si", 0.6681, 0.8347, 0.9991], ["Si", 0.503, 0.0006, 0.0012], ["Si", 0.6703, 0.3349, 0.0028], ["Si", 0.8377, 0.6688, 0.9997], ["Si", 0.8345, 0.1694, 0.0008], ["C", 0.1679, 0.6717, 0.0144], ["C", 0.3348, 0.0012, 0.0137], ["C", 0.1713, 0.1716, 0.0124], ["C", 0.3377, 0.5045, 0.014], ["C", 0.5029, 0.8358, 0.0149], ["C", 0.5018, 0.336, 0.0143], ["C", 0.6689, 0.667, 0.0131], ["C", 0.8349, 0.0017, 0.0139], ["C", 0.6672, 0.1669, 0.0157], ["C", 0.8377, 0.5025, 0.0145], ["C", 0.0011, 0.8392, 0.0134], ["C", 0.003, 0.3369, 0.0145], ["Si", 0.1667, 0.6678, 0.0573], ["Si", 0.3331, 0.9999, 0.057], ["Si", 0.1673, 0.1673, 0.0564], ["Si", 0.3343, 0.5006, 0.0571], ["Si", 0.5006, 0.8339, 0.0575], ["Si", 0.4996, 0.3338, 0.0573], ["Si", 0.667, 0.6667, 0.0566], ["Si", 0.8338, 0.9999, 0.0568], ["Si", 0.6666, 0.1662, 0.058], ["Si", 0.8346, 0.5007, 0.0575], ["Si", 0.0001, 0.8348, 0.0566], ["Si", 0.0007, 0.3341, 0.0573], ["C", 0.1667, 0.5, 0.0715], ["C", 0.3333, 0.8333, 0.0715], ["C", 0.1667, 1.0, 0.0715], ["C", 0.3333, 0.3333, 0.0715], ["C", 0.5, 0.6667, 0.0715], ["C", 0.5, 0.1667, 0.0715], ["C", 0.6667, 0.5, 0.0715], ["C", 0.8333, 0.8333, 0.0715], ["C", 0.6667, 1.0, 0.0715], ["C", 0.8333, 0.3333, 0.0715], ["C", 0.0, 0.6667, 0.0715], ["C", 0.0, 0.1667, 0.0715], ["Si", 0.1667, 0.5, 0.1145], ["Si", 0.3333, 0.8333, 0.1145], ["Si", 0.1667, 1.0, 0.1145], ["Si", 0.3333, 0.3333, 0.1145], ["Si", 0.5, 0.6667, 0.1145], ["Si", 0.5, 0.1667, 0.1145], ["Si", 0.6667, 0.5, 0.1145], ["Si", 0.8333, 0.8333, 0.1145], ["Si", 0.6667, 1.0, 0.1145], ["Si", 0.8333, 0.3333, 0.1145], ["Si", 0.0, 0.6667, 0.1145], ["Si", 0.0, 0.1667, 0.1145], ["C", 0.1667, 0.6667, 0.1289], ["C", 0.3333, 0.0, 0.1289], ["C", 0.1667, 0.1667, 0.1289], ["C", 0.3333, 0.5, 0.1289], ["C", 0.5, 0.8333, 0.1289], ["C", 0.5, 0.3333, 0.1289], ["C", 0.6667, 0.6667, 0.1289], ["C", 0.8333, 0.0, 0.1289], ["C", 0.6667, 0.1667, 0.1289], ["C", 0.8333, 0.5, 0.1289], ["C", 0.0, 0.8333, 0.1289], ["C", 0.0, 0.3333, 0.1289], ["Si", 0.1667, 0.6667, 0.1718], ["Si", 0.3333, 0.0, 0.1718], ["Si", 0.1667, 0.1667, 0.1718], ["Si", 0.3333, 0.5, 0.1718], ["Si", 0.5, 0.8333, 0.1718], ["Si", 0.5, 0.3333, 0.1718], ["Si", 0.6667, 0.6667, 0.1718], ["Si", 0.8333, 0.0, 0.1718], ["Si", 0.6667, 0.1667, 0.1718], ["Si", 0.8333, 0.5, 0.1718], ["Si", 0.0, 0.8333, 0.1718], ["Si", 0.0, 0.3333, 0.1718], ["C", 1.0, 0.5, 0.186], ["C", 0.1667, 0.8333, 0.186], ["C", 0.0, 0.0, 0.186], ["C", 0.1667, 0.3333, 0.186], ["C", 0.3333, 0.6667, 0.186], ["C", 0.3333, 0.1667, 0.186], ["C", 0.5, 0.5, 0.186], ["C", 0.6667, 0.8333, 0.186], ["C", 0.5, 1.0, 0.186], ["C", 0.6667, 0.3333, 0.186], ["C", 0.8333, 0.6667, 0.186], ["C", 0.8333, 0.1667, 0.186], ["Si", 1.0, 0.5, 0.2291], ["Si", 0.1667, 0.8333, 0.2291], ["Si", 0.0, 0.0, 0.2291], ["Si", 0.1667, 0.3333, 0.2291], ["Si", 0.3333, 0.6667, 0.2291], ["Si", 0.3333, 0.1667, 0.2291], ["Si", 0.5, 0.5, 0.2291], ["Si", 0.6667, 0.8333, 0.2291], ["Si", 0.5, 1.0, 0.2291], ["Si", 0.6667, 0.3333, 0.2291], ["Si", 0.8333, 0.6667, 0.2291], ["Si", 0.8333, 0.1667, 0.2291], ["C", 0.1667, 0.6667, 0.2434], ["C", 0.3333, 0.0, 0.2434], ["C", 0.1667, 0.1667, 0.2434], ["C", 0.3333, 0.5, 0.2434], ["C", 0.5, 0.8333, 0.2434], ["C", 0.5, 0.3333, 0.2434], ["C", 0.6667, 0.6667, 0.2434], ["C", 0.8333, 0.0, 0.2434], ["C", 0.6667, 0.1667, 0.2434], ["C", 0.8333, 0.5, 0.2434], ["C", 0.0, 0.8333, 0.2434], ["C", 0.0, 0.3333, 0.2434], ["H", 0.1667, 0.6667, 0.2678], ["H", 0.3333, 0.0, 0.2678], ["H", 0.1667, 0.1667, 0.2678], ["H", 0.3333, 0.5, 0.2678], ["H", 0.5, 0.8333, 0.2678], ["H", 0.5, 0.3333, 0.2678], ["H", 0.6667, 0.6667, 0.2678], ["H", 0.8333, 0.0, 0.2678], ["H", 0.6667, 0.1667, 0.2678], ["H", 0.8333, 0.5, 0.2678], ["H", 0.0, 0.8333, 0.2678], ["H", 0.0, 0.3333, 0.2678], ["Ta", 0.3982, 0.5953, 0.693], ["O", 0.9957, 0.1933, 0.7123], ["Ta", 0.3683, 0.127, 0.7542], ["O", 0.0786, 0.3675, 0.9062], ["O", 0.2267, 0.5092, 0.8498], ["O", 0.735, 0.6105, 0.802], ["Dy", 0.7078, 0.3551, 0.8786], ["O", 0.3322, 0.6779, 0.9642], ["O", 0.846, 0.6706, 0.6614], ["O", 0.8707, 0.8872, 0.8308], ["Ta", 0.016, 0.3583, 0.6868], ["Ta", 0.8781, 0.2414, 0.7513], ["O", 0.4417, 0.7593, 0.7179], ["O", 0.8318, 0.1761, 0.9647], ["Dy", 0.5214, 0.8302, 0.9279], ["Dy", 0.1538, 0.1148, 0.6945], ["O", 0.9222, 0.1415, 0.7832], ["O", 0.3052, 0.0709, 0.8503], ["O", 0.3802, 0.5883, 0.9164], ["Ta", 0.3573, 0.6871, 0.8362], ["O", 0.3625, 0.9379, 0.7526], ["Ta", 0.6935, 0.7905, 0.8099], ["O", 0.5364, 0.3212, 0.9131], ["Dy", 0.8023, 0.9876, 0.692], ["O", 0.9475, 0.2209, 0.8558], ["O", 0.7904, 0.5937, 0.7245], ["Dy", 0.1273, 0.9038, 0.8216], ["O", 0.1619, 0.6655, 0.9156], ["O", 0.0429, 0.6779, 0.792], ["O", 0.0238, 0.5196, 0.9623], ["Ta", 0.1895, 0.5217, 0.9347], ["O", 0.7796, 0.2893, 0.7783], ["O", 0.4994, 0.4904, 0.9608], ["O", 0.0099, 0.0281, 0.9601], ["O", 0.9837, 0.0118, 0.6595], ["O", 0.206, 0.4971, 0.708], ["O", 0.4779, 0.5091, 0.7182], ["O", 0.5388, 0.6784, 0.8361], ["O", 0.3854, 0.0166, 0.908], ["O", 0.0062, 0.4938, 0.6597], ["Ta", 0.881, 0.5767, 0.8173], ["O", 0.5959, 0.1223, 0.8541], ["O", 0.5412, 0.2973, 0.7413], ["O", 0.8628, 0.5221, 0.9072], ["O", 0.0074, 0.824, 0.9091], ["O", 0.1519, 0.8427, 0.6625], ["Dy", 0.1704, 0.031, 0.929], ["O", 0.8391, 0.4032, 0.8356], ["O", 0.1047, 0.718, 0.7175], ["O", 0.5568, 0.3741, 0.847], ["O", 0.4978, 0.9992, 0.6615], ["O", 0.1589, 0.3303, 0.6607], ["O", 0.9559, 0.8947, 0.7113], ["Dy", 0.1651, 0.2622, 0.781], ["Ta", 0.4152, 0.9823, 0.8667], ["O", 0.4471, 0.8204, 0.8735], ["O", 0.3574, 0.1633, 0.9613], ["O", 0.8528, 0.6577, 0.9628], ["Dy", 0.168, 0.6258, 0.7557], ["O", 0.482, 0.1692, 0.7955], ["O", 0.7209, 0.0577, 0.7338], ["Dy", 0.3318, 0.8834, 0.6941], ["O", 0.6413, 0.6137, 0.8973], ["Dy", 0.5143, 0.3316, 0.6911], ["Ta", 0.5469, 0.1766, 0.9383], ["O", 0.6638, 0.3213, 0.9657], ["O", 0.2122, 0.2474, 0.833], ["O", 0.945, 0.7044, 0.8485], ["O", 0.1738, 0.3678, 0.9627], ["O", 0.9105, 0.3836, 0.7184], ["Dy", 0.8323, 0.8233, 0.8828], ["O", 0.0815, 0.403, 0.7649], ["O", 0.2453, 0.2081, 0.7403], ["O", 0.1528, 0.8415, 0.9613], ["O", 0.479, 0.5073, 0.6615], ["O", 0.4128, 0.384, 0.791], ["O", 0.6897, 0.1836, 0.9128], ["O", 0.2132, 0.0699, 0.7883], ["Ta", 0.4824, 0.4744, 0.9172], ["O", 0.3438, 0.0847, 0.7095], ["O", 0.0567, 0.1006, 0.8928], ["O", 0.8542, 0.1888, 0.6618], ["Dy", 0.889, 0.1387, 0.9223], ["O", 0.3362, 0.6758, 0.6598], ["O", 0.3173, 0.3421, 0.8939], ["Ta", 0.9401, 0.7189, 0.7002], ["Dy", 0.5383, 0.892, 0.7611], ["O", 0.6551, 0.8286, 0.9627], ["O", 0.6432, 0.7506, 0.7682], ["Dy", 0.7882, 0.175, 0.8206], ["O", 0.6513, 0.8225, 0.6621], ["O", 0.6685, 0.3446, 0.6607], ["O", 0.2795, 0.827, 0.837], ["O", 0.7336, 0.9308, 0.9035], ["O", 0.5083, 0.0046, 0.9628], ["O", 0.3303, 0.1932, 0.6597], ["Dy", 0.6046, 0.5189, 0.7579], ["Ta", 0.4091, 0.2555, 0.822], ["O", 0.6431, 0.9389, 0.8079], ["Ta", 0.1354, 0.2824, 0.8698], ["Ta", 0.9888, 0.6639, 0.9326], ["O", 0.3448, 0.6923, 0.7927]]}, "structure_after_r2scan": {"lattice_angstrom": [[9.228, 5.328, 0.0], [-9.228, 5.328, 0.0], [0.0, 0.0, 43.962]], "sites_fractional": [["Si", 0.9976, 0.4995, 0.623], ["Si", 0.1638, 0.8386, 0.6249], ["Si", 0.9937, 0.0014, 0.6231], ["Si", 0.1677, 0.3367, 0.6235], ["Si", 0.3326, 0.6679, 0.6225], ["Si", 0.3307, 0.169, 0.6237], ["Si", 0.4977, 0.5011, 0.6234], ["Si", 0.6625, 0.8319, 0.6235], ["Si", 0.4975, 0.9989, 0.6248], ["Si", 0.6662, 0.3337, 0.6242], ["Si", 0.8333, 0.6657, 0.6232], ["Si", 0.8327, 0.1677, 0.6232], ["C", 0.1645, 0.6695, 0.6104], ["C", 0.3318, 0.0021, 0.6099], ["C", 0.1639, 0.1682, 0.6096], ["C", 0.3322, 0.5011, 0.6087], ["C", 0.4977, 0.8336, 0.6088], ["C", 0.4989, 0.3346, 0.6097], ["C", 0.6661, 0.666, 0.6097], ["C", 0.8289, 0.0004, 0.6089], ["C", 0.6654, 0.1664, 0.6101], ["C", 0.8325, 0.4997, 0.6091], ["C", 0.9977, 0.8352, 0.6096], ["C", 0.0001, 0.3341, 0.6092], ["Si", 0.1662, 0.6676, 0.5666], ["Si", 0.333, 0.0002, 0.5667], ["Si", 0.1661, 0.167, 0.5664], ["Si", 0.3331, 0.4999, 0.5659], ["Si", 0.4997, 0.8336, 0.5662], ["Si", 0.4999, 0.3335, 0.5665], ["Si", 0.6665, 0.6662, 0.5664], ["Si", 0.8322, 0.0, 0.5661], ["Si", 0.6662, 0.1661, 0.5667], ["Si", 0.833, 0.4997, 0.5662], ["Si", 0.9998, 0.8337, 0.5664], ["Si", 0.0, 0.3331, 0.5661], ["C", 0.1667, 0.5, 0.5519], ["C", 0.3333, 0.8333, 0.5519], ["C", 0.1667, 1.0, 0.5519], ["C", 0.3333, 0.3333, 0.5519], ["C", 0.5, 0.6667, 0.5519], ["C", 0.5, 0.1667, 0.5519], ["C", 0.6667, 0.5, 0.5519], ["C", 0.8333, 0.8333, 0.5519], ["C", 0.6667, 1.0, 0.5519], ["C", 0.8333, 0.3333, 0.5519], ["C", 0.0, 0.6667, 0.5519], ["C", 0.0, 0.1667, 0.5519], ["Si", 0.1667, 0.5, 0.5088], ["Si", 0.3333, 0.8333, 0.5088], ["Si", 0.1667, 1.0, 0.5088], ["Si", 0.3333, 0.3333, 0.5088], ["Si", 0.5, 0.6667, 0.5088], ["Si", 0.5, 0.1667, 0.5088], ["Si", 0.6667, 0.5, 0.5088], ["Si", 0.8333, 0.8333, 0.5088], ["Si", 0.6667, 1.0, 0.5088], ["Si", 0.8333, 0.3333, 0.5088], ["Si", 0.0, 0.6667, 0.5088], ["Si", 0.0, 0.1667, 0.5088], ["C", 0.1667, 0.6667, 0.4945], ["C", 0.3333, 0.0, 0.4945], ["C", 0.1667, 0.1667, 0.4945], ["C", 0.3333, 0.5, 0.4945], ["C", 0.5, 0.8333, 0.4945], ["C", 0.5, 0.3333, 0.4945], ["C", 0.6667, 0.6667, 0.4945], ["C", 0.8333, 0.0, 0.4945], ["C", 0.6667, 0.1667, 0.4945], ["C", 0.8333, 0.5, 0.4945], ["C", 0.0, 0.8333, 0.4945], ["C", 0.0, 0.3333, 0.4945], ["Si", 0.1667, 0.6667, 0.4515], ["Si", 0.3333, 0.0, 0.4515], ["Si", 0.1667, 0.1667, 0.4515], ["Si", 0.3333, 0.5, 0.4515], ["Si", 0.5, 0.8333, 0.4515], ["Si", 0.5, 0.3333, 0.4515], ["Si", 0.6667, 0.6667, 0.4515], ["Si", 0.8333, 0.0, 0.4515], ["Si", 0.6667, 0.1667, 0.4515], ["Si", 0.8333, 0.5, 0.4515], ["Si", 0.0, 0.8333, 0.4515], ["Si", 0.0, 0.3333, 0.4515], ["C", 1.0, 0.5, 0.4374], ["C", 0.1667, 0.8333, 0.4374], ["C", 0.0, 0.0, 0.4374], ["C", 0.1667, 0.3333, 0.4374], ["C", 0.3333, 0.6667, 0.4374], ["C", 0.3333, 0.1667, 0.4374], ["C", 0.5, 0.5, 0.4374], ["C", 0.6667, 0.8333, 0.4374], ["C", 0.5, 1.0, 0.4374], ["C", 0.6667, 0.3333, 0.4374], ["C", 0.8333, 0.6667, 0.4374], ["C", 0.8333, 0.1667, 0.4374], ["Si", 1.0, 0.5, 0.3943], ["Si", 0.1667, 0.8333, 0.3943], ["Si", 0.0, 0.0, 0.3943], ["Si", 0.1667, 0.3333, 0.3943], ["Si", 0.3333, 0.6667, 0.3943], ["Si", 0.3333, 0.1667, 0.3943], ["Si", 0.5, 0.5, 0.3943], ["Si", 0.6667, 0.8333, 0.3943], ["Si", 0.5, 1.0, 0.3943], ["Si", 0.6667, 0.3333, 0.3943], ["Si", 0.8333, 0.6667, 0.3943], ["Si", 0.8333, 0.1667, 0.3943], ["C", 0.1667, 0.6667, 0.3799], ["C", 0.3333, 0.0, 0.3799], ["C", 0.1667, 0.1667, 0.3799], ["C", 0.3333, 0.5, 0.3799], ["C", 0.5, 0.8333, 0.3799], ["C", 0.5, 0.3333, 0.3799], ["C", 0.6667, 0.6667, 0.3799], ["C", 0.8333, 0.0, 0.3799], ["C", 0.6667, 0.1667, 0.3799], ["C", 0.8333, 0.5, 0.3799], ["C", 0.0, 0.8333, 0.3799], ["C", 0.0, 0.3333, 0.3799], ["H", 0.1667, 0.6667, 0.3556], ["H", 0.3333, 0.0, 0.3556], ["H", 0.1667, 0.1667, 0.3556], ["H", 0.3333, 0.5, 0.3556], ["H", 0.5, 0.8333, 0.3556], ["H", 0.5, 0.3333, 0.3556], ["H", 0.6667, 0.6667, 0.3556], ["H", 0.8333, 0.0, 0.3556], ["H", 0.6667, 0.1667, 0.3556], ["H", 0.8333, 0.5, 0.3556], ["H", 0.0, 0.8333, 0.3556], ["H", 0.0, 0.3333, 0.3556], ["Si", 0.0031, 0.4983, 0.0002], ["Si", 0.1657, 0.8335, 0.9987], ["Si", 0.9998, 0.0021, 0.998], ["Si", 0.1682, 0.3342, 0.0006], ["Si", 0.3334, 0.6649, 0.0002], ["Si", 0.3383, 0.1639, 0.9988], ["Si", 0.5008, 0.4963, 0.9987], ["Si", 0.6678, 0.8355, 0.9982], ["Si", 0.5014, 0.9957, 0.0018], ["Si", 0.668, 0.3299, 0.0019], ["Si", 0.8373, 0.6659, 0.9991], ["Si", 0.8335, 0.1668, 0.0008], ["C", 0.1672, 0.6673, 0.0138], ["C", 0.3337, 0.9971, 0.0139], ["C", 0.17, 0.1664, 0.0125], ["C", 0.3365, 0.4995, 0.014], ["C", 0.5004, 0.8299, 0.0145], ["C", 0.5011, 0.3321, 0.014], ["C", 0.668, 0.6657, 0.0118], ["C", 0.8344, 0.9994, 0.0138], ["C", 0.6662, 0.1639, 0.0157], ["C", 0.8355, 0.4984, 0.0139], ["C", 0.0005, 0.8353, 0.0133], ["C", 0.0018, 0.3333, 0.0148], ["Si", 0.1667, 0.6671, 0.057], ["Si", 0.3329, 0.9992, 0.057], ["Si", 0.1673, 0.1663, 0.0565], ["Si", 0.3343, 0.5, 0.0571], ["Si", 0.5001, 0.8325, 0.0573], ["Si", 0.4996, 0.333, 0.0571], ["Si", 0.6669, 0.6666, 0.0562], ["Si", 0.8335, 0.9994, 0.0568], ["Si", 0.6665, 0.1659, 0.0579], ["Si", 0.834, 0.4998, 0.0572], ["Si", 0.9999, 0.834, 0.0566], ["Si", 0.0003, 0.3335, 0.0574], ["C", 0.1667, 0.5, 0.0715], ["C", 0.3333, 0.8333, 0.0715], ["C", 0.1667, 1.0, 0.0715], ["C", 0.3333, 0.3333, 0.0715], ["C", 0.5, 0.6667, 0.0715], ["C", 0.5, 0.1667, 0.0715], ["C", 0.6667, 0.5, 0.0715], ["C", 0.8333, 0.8333, 0.0715], ["C", 0.6667, 1.0, 0.0715], ["C", 0.8333, 0.3333, 0.0715], ["C", 0.0, 0.6667, 0.0715], ["C", 0.0, 0.1667, 0.0715], ["Si", 0.1667, 0.5, 0.1145], ["Si", 0.3333, 0.8333, 0.1145], ["Si", 0.1667, 1.0, 0.1145], ["Si", 0.3333, 0.3333, 0.1145], ["Si", 0.5, 0.6667, 0.1145], ["Si", 0.5, 0.1667, 0.1145], ["Si", 0.6667, 0.5, 0.1145], ["Si", 0.8333, 0.8333, 0.1145], ["Si", 0.6667, 1.0, 0.1145], ["Si", 0.8333, 0.3333, 0.1145], ["Si", 0.0, 0.6667, 0.1145], ["Si", 0.0, 0.1667, 0.1145], ["C", 0.1667, 0.6667, 0.1289], ["C", 0.3333, 0.0, 0.1289], ["C", 0.1667, 0.1667, 0.1289], ["C", 0.3333, 0.5, 0.1289], ["C", 0.5, 0.8333, 0.1289], ["C", 0.5, 0.3333, 0.1289], ["C", 0.6667, 0.6667, 0.1289], ["C", 0.8333, 0.0, 0.1289], ["C", 0.6667, 0.1667, 0.1289], ["C", 0.8333, 0.5, 0.1289], ["C", 0.0, 0.8333, 0.1289], ["C", 0.0, 0.3333, 0.1289], ["Si", 0.1667, 0.6667, 0.1718], ["Si", 0.3333, 0.0, 0.1718], ["Si", 0.1667, 0.1667, 0.1718], ["Si", 0.3333, 0.5, 0.1718], ["Si", 0.5, 0.8333, 0.1718], ["Si", 0.5, 0.3333, 0.1718], ["Si", 0.6667, 0.6667, 0.1718], ["Si", 0.8333, 0.0, 0.1718], ["Si", 0.6667, 0.1667, 0.1718], ["Si", 0.8333, 0.5, 0.1718], ["Si", 0.0, 0.8333, 0.1718], ["Si", 0.0, 0.3333, 0.1718], ["C", 1.0, 0.5, 0.186], ["C", 0.1667, 0.8333, 0.186], ["C", 0.0, 0.0, 0.186], ["C", 0.1667, 0.3333, 0.186], ["C", 0.3333, 0.6667, 0.186], ["C", 0.3333, 0.1667, 0.186], ["C", 0.5, 0.5, 0.186], ["C", 0.6667, 0.8333, 0.186], ["C", 0.5, 1.0, 0.186], ["C", 0.6667, 0.3333, 0.186], ["C", 0.8333, 0.6667, 0.186], ["C", 0.8333, 0.1667, 0.186], ["Si", 1.0, 0.5, 0.2291], ["Si", 0.1667, 0.8333, 0.2291], ["Si", 0.0, 0.0, 0.2291], ["Si", 0.1667, 0.3333, 0.2291], ["Si", 0.3333, 0.6667, 0.2291], ["Si", 0.3333, 0.1667, 0.2291], ["Si", 0.5, 0.5, 0.2291], ["Si", 0.6667, 0.8333, 0.2291], ["Si", 0.5, 1.0, 0.2291], ["Si", 0.6667, 0.3333, 0.2291], ["Si", 0.8333, 0.6667, 0.2291], ["Si", 0.8333, 0.1667, 0.2291], ["C", 0.1667, 0.6667, 0.2434], ["C", 0.3333, 0.0, 0.2434], ["C", 0.1667, 0.1667, 0.2434], ["C", 0.3333, 0.5, 0.2434], ["C", 0.5, 0.8333, 0.2434], ["C", 0.5, 0.3333, 0.2434], ["C", 0.6667, 0.6667, 0.2434], ["C", 0.8333, 0.0, 0.2434], ["C", 0.6667, 0.1667, 0.2434], ["C", 0.8333, 0.5, 0.2434], ["C", 0.0, 0.8333, 0.2434], ["C", 0.0, 0.3333, 0.2434], ["H", 0.1667, 0.6667, 0.2678], ["H", 0.3333, 0.0, 0.2678], ["H", 0.1667, 0.1667, 0.2678], ["H", 0.3333, 0.5, 0.2678], ["H", 0.5, 0.8333, 0.2678], ["H", 0.5, 0.3333, 0.2678], ["H", 0.6667, 0.6667, 0.2678], ["H", 0.8333, 0.0, 0.2678], ["H", 0.6667, 0.1667, 0.2678], ["H", 0.8333, 0.5, 0.2678], ["H", 0.0, 0.8333, 0.2678], ["H", 0.0, 0.3333, 0.2678], ["Ta", 0.3642, 0.5362, 0.691], ["O", 0.9795, 0.1783, 0.7138], ["Ta", 0.3433, 0.0591, 0.7554], ["O", 0.0543, 0.3291, 0.9062], ["O", 0.2067, 0.4473, 0.8496], ["O", 0.7051, 0.5411, 0.7978], ["Dy", 0.7002, 0.3623, 0.8793], ["O", 0.3278, 0.6573, 0.9629], ["O", 0.8425, 0.6571, 0.6607], ["O", 0.8484, 0.8143, 0.8324], ["Ta", 0.9996, 0.3421, 0.6874], ["Ta", 0.8734, 0.2162, 0.7516], ["O", 0.443, 0.7078, 0.7159], ["O", 0.8294, 0.1734, 0.9645], ["Dy", 0.4943, 0.7924, 0.9271], ["Dy", 0.1446, 0.031, 0.6934], ["O", 0.8909, 0.0957, 0.7828], ["O", 0.2717, 0.9973, 0.8526], ["O", 0.3588, 0.543, 0.9155], ["Ta", 0.3351, 0.6264, 0.8352], ["O", 0.3361, 0.8681, 0.7512], ["Ta", 0.6735, 0.7287, 0.8094], ["O", 0.509, 0.2701, 0.912], ["Dy", 0.7991, 0.9697, 0.6928], ["O", 0.9296, 0.1734, 0.8516], ["O", 0.7235, 0.5258, 0.7213], ["Dy", 0.0861, 0.8145, 0.824], ["O", 0.1543, 0.6385, 0.9144], ["O", 0.0177, 0.6155, 0.791], ["O", 0.0192, 0.5069, 0.9619], ["Ta", 0.1676, 0.4835, 0.9333], ["O", 0.8002, 0.3003, 0.7808], ["O", 0.4965, 0.4784, 0.9606], ["O", 0.0038, 0.0157, 0.96], ["O", 0.9842, 0.0077, 0.6601], ["O", 0.1787, 0.4867, 0.7094], ["O", 0.4099, 0.4219, 0.717], ["O", 0.5147, 0.6123, 0.8337], ["O", 0.4101, 0.9645, 0.9095], ["O", 0.9932, 0.4826, 0.6607], ["Ta", 0.839, 0.4834, 0.8101], ["O", 0.5646, 0.0506, 0.8522], ["O", 0.5108, 0.2387, 0.744], ["O", 0.8523, 0.5382, 0.9076], ["O", 0.0245, 0.818, 0.9071], ["O", 0.1613, 0.8487, 0.6627], ["Dy", 0.1704, 0.0337, 0.9278], ["O", 0.7929, 0.3309, 0.8381], ["O", 0.0639, 0.6819, 0.7181], ["O", 0.5151, 0.3022, 0.8471], ["O", 0.4886, 0.9874, 0.6616], ["O", 0.1745, 0.3556, 0.6622], ["O", 0.9128, 0.8431, 0.7113], ["Dy", 0.1296, 0.1843, 0.7824], ["Ta", 0.3929, 0.9179, 0.8675], ["O", 0.43, 0.7574, 0.8718], ["O", 0.3519, 0.155, 0.9612], ["O", 0.8576, 0.6591, 0.9623], ["Dy", 0.1484, 0.5843, 0.7544], ["O", 0.4595, 0.0986, 0.7959], ["O", 0.7044, 0.0322, 0.736], ["Dy", 0.3271, 0.8367, 0.692], ["O", 0.6087, 0.5404, 0.8942], ["Dy", 0.5065, 0.2846, 0.693], ["Ta", 0.5611, 0.1579, 0.9374], ["O", 0.6614, 0.3118, 0.9645], ["O", 0.1859, 0.1833, 0.8356], ["O", 0.8929, 0.6036, 0.8443], ["O", 0.168, 0.3505, 0.9633], ["O", 0.896, 0.3648, 0.7201], ["Dy", 0.8116, 0.7571, 0.8844], ["O", 0.0768, 0.3531, 0.7648], ["O", 0.1964, 0.1071, 0.742], ["O", 0.1537, 0.8344, 0.961], ["O", 0.4827, 0.5003, 0.6611], ["O", 0.3721, 0.3008, 0.7907], ["O", 0.7044, 0.1822, 0.9106], ["O", 0.1901, 0.997, 0.7923], ["Ta", 0.453, 0.4237, 0.9188], ["O", 0.346, 0.0384, 0.7098], ["O", 0.0198, 0.0576, 0.8941], ["O", 0.8525, 0.1769, 0.6616], ["Dy", 0.8571, 0.0697, 0.9267], ["O", 0.333, 0.6621, 0.6602], ["O", 0.2763, 0.2729, 0.9011], ["Ta", 0.8904, 0.6625, 0.702], ["Dy", 0.5265, 0.8386, 0.7598], ["O", 0.6635, 0.8472, 0.9614], ["O", 0.6209, 0.6934, 0.7676], ["Dy", 0.7546, 0.1223, 0.8207], ["O", 0.6596, 0.8291, 0.6601], ["O", 0.6675, 0.3347, 0.6609], ["O", 0.2484, 0.7547, 0.8382], ["O", 0.7085, 0.8655, 0.9029], ["O", 0.5061, 0.9925, 0.9639], ["O", 0.3226, 0.176, 0.6611], ["Dy", 0.5469, 0.4538, 0.7579], ["Ta", 0.3715, 0.1736, 0.8229], ["O", 0.6282, 0.8795, 0.8072], ["Ta", 0.1048, 0.2329, 0.8698], ["Ta", 0.9981, 0.6622, 0.9333], ["O", 0.3261, 0.6382, 0.7919]]}, "definitions": "The barrier for holes is the channel's valence edge less the insulator's, and that for electrons is the insulator's conduction edge less the channel's. By our own rule, the glass's valence edge passes over one filled level for every 20 anions, which in oxides usually puts it 0.2 to 0.7 eV under the highest, and with nitrogen can put it further. Its conduction edge passes over up to as many empty levels that are spread over fewer than ten atoms.", "run_times": ["r²SCAN and HSE06 on the channel's crystal in our DFT code (8 atoms): 8 s on 16 vCPUs (Intel Xeon).", "melt, quench and vibrations of the glass with PET-MAD, 6 runs (96 atoms): 1,437 to 1,904 s each on 4 vCPUs (AMD EPYC).", "r²SCAN relaxation of the glass in our DFT code, 6 runs (96 atoms): 170 to 428 s each on 16 vCPUs (AMD EPYC, Intel Xeon).", "levels of the glass in our DFT code, once with HSE06 and twice with dielectric-dependent PBE0, 6 runs (96 atoms): 178 to 987 s each on 16 vCPUs (AMD EPYC, Intel Xeon).", "melt and quench of the insulator on the channel with PET-MAD, 10 runs (270 atoms): 681 to 1,952 s each on 16 vCPUs (AMD EPYC, Intel Xeon).", "r²SCAN relaxation of the stack in our DFT code, 10 runs (366 atoms): 243 to 495 s each on 16 vCPUs (AMD EPYC, Intel Xeon)."]}